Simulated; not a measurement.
{"formula": "K2CdSnCl6", "space_group": "R3", "property": "Mössbauer parameters", "of": {"nucleus": "119Sn"}, "method": {"name": "r²SCAN+rVV10", "program": "dft", "known_error": "In our tests its isomer shifts missed 27 measured ones by 0.12 mm/s on average, and its splittings were typically a quarter off, and too large for tin(II)."}, "notes": ["The parameters are for atoms at rest. Velocities are for the γ ray of 23.87 keV. The splitting has the sign of eQVzz, for the excited level's tabulated quadrupole moment Q of −132 mb (Stone, IAEA, INDC(NDS)-0833, 2021).", "The isomer shift is against CaSnO₃ or SnO₂, from the density at the nucleus by a straight line that is fitted to the measured shifts of 27 sites. How well it ranks similar crystals hasn't been tested.", "Spin–orbit coupling is left out, which can move the gradients at and beside Sn. In our tests it moved some heavy elements' by next to nothing, and Bi's in Bi₂Se₃ by over half.", "The remaining notes are on the crystal's structure and ground state.", "The gap of a halide in r²SCAN+rVV10 is typically 25 to 35% too narrow, by our tests."], "values": {"sites": {"Sn": {"isomer_shift_mm_per_s": 4.33, "quadrupole_splitting_mm_per_s": -0.1, "Vzz_1e21_V_per_m2": 1.24, "asymmetry": 0, "Vzz_axis": "along c"}}}, "structure": {"cell": {"a": 7.456, "c": 18.014}, "sites": [["K", "3a", 0, 0, 0], ["K", "3a", 0, 0, 0.5002], ["Cd", "3a", 0, 0, 0.7273], ["Sn", "3a", 0, 0, 0.2281], ["Cl", "9b", 0.0051, 0.4121, 0.4692], ["Cl", "9b", 0.0863, 0.7304, 0.3059]], "relaxed_in": "r²SCAN+rVV10", "starting_structure": "a calculated one from the Alexandria database"}, "ground_state": {"method": "r²SCAN+rVV10", "program": "dft", "energy_above_hull_meV_per_atom": 46, "magnetic_order": "none"}, "notes_on_the_results": {"notes": ["By Löwdin's projections, Sn's valence shell holds 1.93 s and 1.33 p electrons, of which the p orbital along the axis of Vzz holds 0.43 electrons, and the two across it 0.45 each on average. These counts move charge from anions to cations, so they compare only between sites with like neighbours, and to about 0.03 electron. In our tests an imbalance of under 0.2 electron followed the gradient poorly. In a few test crystals an s electron was worth about +3.6 mm/s of shift, and a p electron −0.4."]}, "run_times": {"this_property": ["r²SCAN+rVV10 single point with electric field gradients (10 atoms, 5×5×5 k-mesh): 24 s on 4 vCPUs (AMD EPYC).", "r²SCAN+rVV10 single point (10 atoms, 5×5×5 k-mesh): 43 s on 4 vCPUs (Intel Xeon).", "Together these used 4.5 vCPU-minutes."]}}